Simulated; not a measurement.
{"formula": "Tl2Mn3O8", "space_group": "C2/m", "property": "relaxed structure and formation energy", "method": {"name": "r²SCAN+U (U = 1.7 eV on Mn)", "program": "our DFT code", "known_error": "On oxides and halides with a U in our tests, it missed measured formation enthalpies by 0.03 eV per atom and volumes by 1% on average. Its competing phases and elements may have used any of our builds. Put on one zero, their energies agreed within 0.13 meV per atom in nine of ten, but about one magnetic run in fifty ended in another state."}, "notes": ["A learned potential took the relaxation's first steps, and DFT finished it. No distortion of lower symmetry was looked for, except any that an order of spins or orbitals brings, so the crystal may be unstable against one.", "The values with spin–orbit coupling rest on a further run, with no atom moved and the spins started along c. All the others leave it out. In our tests on six compounds, our DFT code and VASP differed by 0.01 eV per atom on average in the coupling's effect on the formation energy.", "The hull is built from a list of measured and predicted phases of these elements, in the same method. Most of those were relaxed by a learned potential and then loosely by DFT, which in a few left the potential's cell as it was.", "The energies of the metals with a U, and of O₂, F₂ and Cl₂, each have a shift that is fitted to measured formation enthalpies.", "A label such as Mn1 counts that element's sites, in the structure's order.", "The formation energy is relative to hcp Tl, Mn's fitted energy and O₂'s fitted energy.", "r²SCAN+U can choose the wrong magnetic order, or give one to a crystal that really has none."], "caution": "Some of these results are doubtful; see the notes after them.", "structure": {"cell": {"a": 10.849, "b": 6.079, "c": 5.027, "beta": 108.39}, "sites": [["Tl", "4i", 0.2823, 0, 0.8453], ["Mn", "2a", 0, 0, 0], ["Mn", "4h", 0, 0.2514, 0.5], ["O", "4i", 0.0957, 0, 0.3885], ["O", "4i", 0.4075, 0, 0.588], ["O", "8j", 0.1146, 0.2243, 0.8724]], "relaxed_in": "r²SCAN+U (U = 1.7 eV on Mn)", "before_relaxation": {"source": "a calculated one from the Alexandria database", "space_group": "C2/m", "cell": {"a": 10.966, "b": 6.193, "c": 5.137, "beta": 108.11}, "sites": [["Tl", "4i", 0.2828, 0, 0.8492], ["Mn", "2a", 0, 0, 0], ["Mn", "4h", 0, 0.2525, 0.5], ["O", "4i", 0.0944, 0, 0.3868], ["O", "4i", 0.406, 0, 0.5889], ["O", "8j", 0.1152, 0.2239, 0.8727]]}}, "values": {"formation_energy_eV_per_atom": -1.514, "energy_above_hull_meV_per_atom": 54, "band_gap_eV": 0.0, "states_at_fermi_level_per_eV_per_atom": 0.1, "unenhanced_sommerfeld_coefficient_mJ_per_K2_per_mol_of_atoms": 0.23, "density_g_per_cm3": 7.41, "volume_Å3_per_atom": 12.1, "magnetic_order": "antiferromagnetic", "kind_of_order_is_decided_in_this_method": false, "net_moment_μB_per_formula_unit": 0.0, "formation_energy_with_spin_orbit_eV_per_atom": -1.499, "band_gap_with_spin_orbit_eV": 0.0, "states_at_fermi_level_with_spin_orbit_per_eV_per_atom": 0.09, "dimensions_of_bonding": 3, "is_polar": false, "nearest_neighbours_Å": {"Mn–O": 1.9, "Tl–O": 2.15}, "neighbours": {"Tl": "6 O at 2.15 to 2.54 Å [distorted TlO₆ trigonal prism]", "Mn1": "6 O (2 at 1.90 and 4 at 2.08 Å) [MnO₆ octahedron, angles 82 to 98°]", "Mn2": "6 O (2 at 1.90, 2 at 1.94 and 2 at 2.02 Å) [MnO₆ octahedron, angles 78 to 100°]", "O1": "3 Mn (1 at 1.90 and 2 at 2.02 Å) and 1 Tl at 2.54 Å", "O2": "2 Mn at 1.94 Å (102° apart) and 1 Tl at 2.15 Å", "O3": "2 Mn at 1.90 and 2.08 Å and 2 Tl at 2.25 and 2.31 Å"}, "shortest_distances_of_other_pairs_Å": {"Mn–Mn": 2.94, "Tl–Mn": 3.37, "Tl–Tl": 3.58}, "lowest_mixture_of_other_formulas": [{"formula": "TlMn6O12", "space_group": "C2/m", "share_of_atoms": 0.731, "formation_energy_eV_per_atom": -1.829, "structure_is_by_analogy": true}, {"formula": "Tl2O3", "space_group": "Ia-3", "share_of_atoms": 0.224, "formation_energy_eV_per_atom": -0.872, "structure_is_from": "the Materials Project"}, {"formula": "Tl4O3", "space_group": "P2_1/m", "share_of_atoms": 0.045, "formation_energy_eV_per_atom": -0.791, "structure_is_from": "the Materials Project"}], "energy_above_that_mixture_meV_per_atom": 54}, "notes_on_the_results": {"notes": ["The states at the Fermi level are averaged over about 0.1 eV. Its bands overlap so little that this average may be what gives it most of them, so they and the Sommerfeld coefficient are only rough.", "Through its 6 O, Tl shares edges with 2 Tl and 3 Mn, and corners with 7 Mn. Through its 6 O, Mn1 shares edges with 2 Tl and 4 Mn, and corners with 6 Tl. Through its 6 O, Mn2 shares edges with 2 Tl and 4 Mn, and corners with 4 Tl.", "Another structure of this formula, one from Alexandria in space group C2/m too, with much the same sites, lies 12 meV per atom below the crystal. That structure has a formation energy of −1.525 eV per atom and 12.0 Å³ per atom, and is listed with 13 atoms in its primitive cell. On its own mesh of k-points, that structure's gap is zero in r²SCAN+U (a full calculation may find another magnetic order, and a gap that differs by about 1 eV).", "Occupations of the d shells' natural orbitals, out of 1 for each spin, with U = 1.7 eV on Mn: Mn1, majority 0.99 × 3, 0.97, 0.47 and minority 0.24, 0.17, 0.09, 0.07, 0.04; Mn2, majority 0.99 × 3, 0.72, 0.50 and minority 0.27, 0.24, 0.11, 0.10, 0.07.", "The electrons with a U may settle in several states, and this is the lowest that a search found in this cell.", "It has no gap, as the valence and conduction bands overlap, by at least 0.18 eV.", "With spin–orbit coupling it has no gap, as the valence and conduction bands overlap by at least 0.17 eV. Without it there is none, as they overlap by at least 0.18 eV. The two overlaps come from different k-points, so a change in them needn't all be the coupling's.", "The crystal comes out as a metal with its U, which suits insulators: a U favours moments, and an order of charges or orbitals that would open a gap can be missed."]}, "run_times": {"relaxation_and_ground_state": ["The learned potential PET-OMat, first guess at the structure, which DFT may not use (13 atoms): 11 s on 4 vCPUs (AMD EPYC).", "Our DFT code, r²SCAN+U single point, 4 runs (spin-polarised): from 12 s (13 atoms, 60 k-points) to 20 s (26 atoms, 16 k-points, light settings) on 4 vCPUs (Intel Xeon), summing to 65 s.", "Our DFT code, r²SCAN+U single point, 20 runs (spin-polarised): from 7 s (13 atoms, 189 k-points, light settings) to 50 s (26 atoms, 288 k-points) on 16 vCPUs, summing to 6.8 min.", "Our DFT code, r²SCAN+U search for the lowest filling of the orbitals, 2 runs (spin-polarised, light settings): 18 s (26 atoms, 12 k-points) and 19 s (13 atoms, 24 k-points) on 4 vCPUs (Intel Xeon).", "Our DFT code, r²SCAN+U relaxation, 4 runs (spin-polarised): from 25 s (13 atoms, 240 k-points, 8 steps) to 3.5 min (26 atoms, 288 k-points, 6 steps) on 16 vCPUs (Intel Xeon), summing to 5.0 min.", "Our DFT code, r²SCAN+U single point with band energies, 3 runs (26 atoms, 288 k-points, spin-polarised): from 29 s (bands at 11 k-points) to 61 s (bands at 21 k-points) on 16 vCPUs, summing to 2.5 min.", "Our DFT code, r²SCAN+U single point with density of states (26 atoms, 75 k-points, 600-point k-mesh for the density of states, spin-polarised): 36 s on 16 vCPUs (AMD EPYC).", "Our DFT code, r²SCAN+U+SOC single point with density of states (26 atoms, 75 k-points, 600-point k-mesh for the density of states): 2.4 min on 16 vCPUs (Intel Xeon).", "Our DFT code, r²SCAN+U+SOC single point with band energies (26 atoms, 75 k-points, bands at 13 k-points): 60 s on 16 vCPUs (Intel Xeon).", "Together these used 5.0 vCPU-hours."]}}